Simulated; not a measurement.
{"formula": "BaZnSi", "space_group": "P6_3/mmc", "property": "optical response and colour of a metal", "method": {"name": "r²SCAN", "program": "dft", "known_error": "In our tests on 21 metals, its reflectance near 633 nm missed the measured one by 4 percentage points in the median, but by 19 to 28 in copper, TiN and AuAl₂, and in an earlier test by 38 in VN."}, "notes": ["The spectrum is that of independent particles, without local fields or spin–orbit coupling. The free electrons' damping isn't calculated, but taken as 0.1 eV. The transitions between bands are smeared by 0.1 eV, and their lifetimes, which would smooth peaks and dips, are left out.", "A reflectance is a flat surface's at normal incidence, and the colour is that of its mirror reflection in daylight. They and ε are means over polarisations. The film is free-standing and has that mean ε, and the sunlight is AM1.5G. The sphere is far smaller than the wavelength, and a value for a range is a mean over photon energy. The dip is the lowest clear local minimum from 390 to 750 nm, and its place is only rough.", "The lowest plasmon is taken as the first energy at which ε₁ rises through zero with an ε₂ under 2, or under 5 if that zero is sharp. The strongest peak of energy loss can lie far higher. Over 8 eV ε₁ often grazes zero, so the plasmon can be many eV wide, and another zero could have counted. Its energy hasn't been tested against measurement."], "values": {"unscreened_plasma_energy_of_free_electrons_eV": 2.12, "least_unscreened_plasma_energy_over_polarisations_eV": 1.3, "polarisation_of_plasmon_and_onset": "across c", "lowest_plasmon_eV": 10.73, "interband_onset_eV": null, "reflectance_percent": {"450 nm": 33, "550 nm": 32, "633 nm": 40, "650 nm": 41}, "permittivity_at_633_nm": {"ε1": 3.0, "ε2": 11}, "dip_in_reflectance": {"wavelength_nm": 550, "reflectance_percent": 32}, "interband_ε2": {"0.5 eV": 13, "0.75 eV": 8.5, "1 eV": 6.1, "1.25 eV": 18, "1.5 eV": 18, "2 eV": 10, "3 eV": 13, "5 eV": 7.4}, "colour_CIELAB": {"L*": 65, "a*": 6, "b*": -1, "C*": 6}, "sunlight_absorbed_by_an_opaque_piece_percent": 60, "daylight_through_a_10_nm_film_percent": 44, "width_of_hyperbolic_range_eV": 0.0, "absorption_of_a_small_sphere_in_water_um2_per_um3": {"400 to 700 nm": 13, "700 to 1350 nm": 4.9}, "mean_interband_ε2_from_800_to_2500_nm": 12}, "structure": {"cell": {"a": 4.349, "c": 9.848}, "sites": [["Ba", "2a", 0, 0, 0], ["Zn", "2c", "1/3", "2/3", 0.25], ["Si", "2d", "1/3", "2/3", 0.75]], "relaxed_in": "r²SCAN", "starting_structure": "a measured one from the Crystallography Open Database"}, "ground_state": {"method": "r²SCAN", "program": "dft", "energy_above_hull_meV_per_atom": 0, "magnetic_order": "none"}, "notes_on_the_results": {"notes": ["The free electrons' plasma energy is 2.12 eV (2.4 across c and 1.3 along c). The plasmon is given for light polarised across c, where the crystal conducts best. That polarisation's ε₁ first rises through zero at 0.64 eV, but with an ε₂ of 17 that is too damped to count as a plasmon. The lowest zero that is sharp, or has little loss, is the plasmon at 10.73 eV.", "Up to 8 eV, the mean ε₂ of the transitions between bands has local peaks of 20 at 1.4 eV and 14 at 3.1 eV. For light polarised across c, the ε₂ of the transitions between bands is already over 1 at 0.3 eV, the lowest energy that is looked at, so no onset is given. A clear window, in which it stays under 1 just above the plasmon, is looked for only where the plasmon lies under 5 eV.", "At 633 nm, depending on the polarisation, it reflects 44% across c and 34% along c, a contrast of 9 points by the unrounded values.", "Between 0.5 and 5 eV, a small sphere of it in water absorbs with its most prominent peak at 2.08 eV, where its cross-section for each volume is 16 μm² per μm³ and ε is 2.0 + 9.6i for the polarisation that absorbs most. By 5 eV that cross-section has risen further, to 74. The sphere's plasmon needs ε₁ near −3.5 and a small ε₂.", "From 3.26 eV to 4.72 eV, ε₁ is negative for one polarisation and positive for another, and that is the widest of several such stretches. But to count as hyperbolic it has to be larger in size than ε₂ in both, and no such range is 0.05 eV wide. Within that stretch it comes nearest at 4.16 eV, where ε is −3.7 + 8.7i across c and 8.1 + 9.8i along c."]}, "run_times": {"this_property": ["r²SCAN single point with independent-particle optics (6 atoms, 500 k-points, 55 empty bands): 11 min on 4 vCPUs (Intel Xeon)."]}}